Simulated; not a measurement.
{"formula": "CaV2O6", "space_group": "P-31m", "property": "refractive index and optical absorption", "method": {"name": "r²SCAN by independent particles, moved to HSE06's gap, without excitons, local fields, phonons or spin–orbit coupling", "program": "dft", "known_error": "In our tests on 54 crystals with direct gaps over 1.2 eV, it missed the refractive index measured below the gap by 3% on average, while Abbe numbers were about a quarter too high, and absorption near the edge was often only half the measured."}, "notes": ["The onsets share the error of HSE06's gap. In our tests on 25 oxides of early transition metals to which it gave 2 to 4 eV, HSE06 missed the measured gap, mostly an edge of absorption, by 0.4 eV on average, and was usually too wide.", "Coordinates of k are in the reciprocal axes of the conventional cell.", "The remaining notes are on the crystal's structure and ground state.", "In our tests on thirteen oxides of pentavalent V, the gap in r²SCAN was from 13% narrower than the measured one to 30% wider, and more often wider."], "values": {"refractive_index_at_long_wavelengths": 2.44, "electronic_permittivity": 5.96, "refractive_index_at_589_nm": 2.63, "refractive_index_at_589_nm_by_polarisation": {"across c": 2.76, "along c": 2.37}, "birefringence_at_long_wavelengths": 0.291, "birefringence_at_589_nm": 0.391, "abbe_number": 8.9, "onset_of_direct_absorption_at_1_per_μm_eV": 3.22, "onset_above_band_gap_eV": 0.13, "onset_of_direct_absorption_at_10_per_μm_eV": 3.31, "direct_absorption_at_589_nm_per_μm": 0, "efficiency_of_an_ideal_solar_cell_0.5_μm_thick_by_direct_absorption_percent": 2.6}, "structure": {"cell": {"a": 4.924, "c": 5.025}, "sites": [["Ca", "1a", 0, 0, 0], ["V", "2d", "1/3", "2/3", 0.5], ["O", "6k", 0.3786, 0, 0.2923]], "relaxed_in": "r²SCAN", "starting_structure": "a calculated one from the Open Quantum Materials Database"}, "ground_state": {"method": "r²SCAN", "program": "dft", "energy_above_hull_meV_per_atom": 88, "magnetic_order": "none"}, "notes_on_the_results": {"notes": ["Every transition is moved up by 1.08 eV, which makes the least direct gap 3.22 eV, as in HSE06. The band gap in HSE06 is 3.09 eV, and without phonons nothing is absorbed between the two.", "The transition across r²SCAN's least direct gap, at a point near k = (0.63, −0.3, 0.06), is weak: its Kane energy 2|p|²/m is 0.76 eV, as a mean over polarisations (1.1 across c and 0.00 along c). That is summed over the 2 transitions within about 0.03 eV of the lowest. No transition at that point up to 3.0 eV higher has a mean Kane energy of 1 eV. But absorption is strong just above that gap, so the transition across the least direct gap doesn't describe the edge.", "Some polarisation reaches 1 per μm at 3.22 eV, and at 3.43 eV all of them do, a spread of 0.21 eV. By axis, it is first reached at 3.22 eV across c and 3.43 eV along c.", "Up to 10 eV, the mean ε₂, smoothed, has peaks of 9.1 at 3.9 eV, 10 at 4.6 eV and 10 at 7.7 eV.", "Sunlight (AM1.5G) offers 1.4 mA/cm² above the band gap of 3.09 eV, of which a film 500 nm thick on a mirror, with no reflection at its front, absorbs 1.0 by direct transitions. With only the radiative loss of a perfect absorber with that gap, a film's efficiency would be 2.6%.", "The remaining notes are on the crystal's structure and ground state.", "The crystal lies 88 meV per atom above another structure of this formula, one from the Materials Project in space group C2/m."]}, "run_times": {"this_property": ["HSE06 single point with band energies (9 atoms, 96 k-points, bands at 5 k-points): 18 s on 16 vCPUs (AMD EPYC).", "r²SCAN single point with independent-particle optics, 2 runs (9 atoms, 6×6×6 k-mesh): 9 s (1 k-point for the optics, 28 empty bands) and 6.0 min (40 empty bands) on 4 vCPUs (AMD EPYC).", "Together these used 29 vCPU-minutes."]}}